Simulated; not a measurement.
{"formula": "Y4ScTe5", "space_group": "I4/m", "property": "optical response and colour of a metal", "method": {"name": "r²SCAN+rVV10", "program": "dft", "known_error": "In our tests on 21 metals, its reflectance near 633 nm missed the measured one by 4 percentage points in the median, but by 19 to 28 in copper, TiN and AuAl₂, and in an earlier test by 38 in VN."}, "notes": ["The spectrum is that of independent particles, without local fields or spin–orbit coupling. The free electrons' damping isn't calculated, but taken as 0.1 eV. The transitions between bands are smeared by 0.1 eV, and their lifetimes, which would smooth peaks and dips, are left out.", "A reflectance is a flat surface's at normal incidence, and the colour is that of its mirror reflection in daylight. They and ε are means over polarisations. The film is free-standing and has that mean ε, and the sunlight is AM1.5G. The sphere is far smaller than the wavelength, and a value for a range is a mean over photon energy. The dip is the lowest clear local minimum from 390 to 750 nm, and its place is only rough.", "The lowest plasmon is taken as the first energy at which ε₁ rises through zero with an ε₂ under 2, or under 5 if that zero is sharp. The strongest peak of energy loss can lie far higher. Over 8 eV ε₁ often grazes zero, so the plasmon can be many eV wide, and another zero could have counted. Its energy hasn't been tested against measurement."], "values": {"unscreened_plasma_energy_of_free_electrons_eV": 4.63, "least_unscreened_plasma_energy_over_polarisations_eV": 4.39, "polarisation_of_plasmon_and_onset": "along c", "lowest_plasmon_eV": 16.14, "interband_onset_eV": null, "reflectance_percent": {"450 nm": 14, "550 nm": 20, "633 nm": 41, "650 nm": 45}, "permittivity_at_633_nm": {"ε1": -1.7, "ε2": 3.2}, "dip_in_reflectance": {"wavelength_nm": 480, "reflectance_percent": 10}, "interband_ε2": {"0.5 eV": 27, "0.75 eV": 9.3, "1 eV": 5.3, "1.25 eV": 4.1, "1.5 eV": 3.6, "2 eV": 2.8, "3 eV": 3.0, "5 eV": 8.9}, "plasmonic_quality_−ε1/ε2_at_633_nm": 0.55, "colour_CIELAB": {"L*": 55, "a*": 23, "b*": 19, "C*": 29}, "sunlight_absorbed_by_an_opaque_piece_percent": 45, "daylight_through_a_10_nm_film_percent": 76, "width_of_hyperbolic_range_eV": 0.0, "absorption_of_a_small_sphere_in_water_um2_per_um3": {"400 to 700 nm": 26, "700 to 1350 nm": 17}, "mean_interband_ε2_from_800_to_2500_nm": 7.7}, "structure": {"cell": {"a": 9.627, "c": 6.081}, "sites": [["Y", "8h", 0.1904, 0.4078, 0], ["Sc", "2a", 0, 0, 0], ["Te", "2b", 0, 0, 0.5], ["Te", "8h", 0.103, 0.7126, 0]], "relaxed_in": "r²SCAN+rVV10", "starting_structure": "a calculated one from the Alexandria database"}, "ground_state": {"method": "r²SCAN+rVV10", "program": "dft", "energy_above_hull_meV_per_atom": 48, "magnetic_order": "none"}, "notes_on_the_results": {"notes": ["The free electrons' plasma energy is 4.63 eV (4.4 across c and 5.1 along c). The plasmon is given for light polarised along c, where the crystal conducts best. That polarisation's ε₁ first rises through zero at 2.23 eV, but with an ε₂ of 2.4 that is too damped to count as a plasmon. With such a loss a zero counts only if its width is under a fifth of its energy, and this one's width is 0.63 eV. The lowest zero that is sharp, or has little loss, is the plasmon at 16.14 eV.", "Up to 8 eV, the mean ε₂ of the transitions between bands has a local peak of 9.4 at 5.2 eV. For light polarised along c, the ε₂ of the transitions between bands is already over 1 at 0.3 eV, the lowest energy that is looked at, so no onset is given. A clear window, in which it stays under 1 just above the plasmon, is looked for only where the plasmon lies under 5 eV.", "At 633 nm, depending on the polarisation, it reflects 39% across c and 46% along c, a contrast of 7 points.", "Between 0.5 and 5 eV, a small sphere of it in water absorbs with its most prominent peak at 1.82 eV, where its cross-section for each volume is 56 μm² per μm³ and ε is −2.8 + 3.3i for the polarisation that absorbs most. The sphere's plasmon needs ε₁ near −3.5 and a small ε₂."]}, "run_times": {"this_property": ["r²SCAN+rVV10 single point with independent-particle optics (10 atoms, 256 k-points, 128-point k-mesh for the optics, 172 bands, k·p interpolation between the k-points): 50 s on 16 vCPUs (Intel Xeon)."]}}